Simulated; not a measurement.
{"formula": "MnN", "space_group": "P-1", "property": "relaxed structure and formation energy", "method": {"name": "r²SCAN", "program": "dft", "known_error": "On compounds other than oxides and halides in our tests, it missed measured formation enthalpies by 0.06 eV per atom and volumes by 1.6% on average. Its competing phases and elements may have used any of our builds. Put on one zero, their energies agreed within 0.13 meV per atom in nine of ten, but about one magnetic run in fifty ended in another state."}, "notes": ["A learned potential took the relaxation's first steps, and DFT finished it. No distortion of lower symmetry was looked for, except any that an order of spins or orbitals brings, so the crystal may be unstable against one.", "The hull is built from a list of measured and predicted phases of these elements, in the same method. Most of those were relaxed by a learned potential and then loosely by DFT, which in a few left the potential's cell as it was.", "In our tests the cohesive energies of 22 transition metals missed by 0.4 eV per atom on average, and a compound carries its elements' errors in proportion.", "A label such as Mn1 counts that element's sites, in the structure's order.", "The formation energy is relative to antiferromagnetic δ-Mn (lower in r²SCAN than its usual form) and N₂ molecules.", "Its gap is called direct or indirect in the zone of the magnetic cell, which is twice as large as the crystal's primitive cell and folds its bands.", "r²SCAN can choose the wrong magnetic order, or give one to a crystal that really has none."], "caution": "Some of these results are doubtful; see the notes after them.", "structure": {"cell": {"a": 3.914, "b": 5.124, "c": 5.234, "alpha": 85.98, "beta": 68.38, "gamma": 68.37}, "sites": [["Mn", "2i", 0.1248, 0.2082, 0.044], ["Mn", "2i", 0.3137, 0.5757, 0.3141], ["N", "2i", 0.1818, 0.4438, 0.691], ["N", "2i", 0.3627, 0.7981, 0.9773]], "relaxed_in": "r²SCAN", "before_relaxation": {"source": "a calculated one from the Alexandria database", "space_group": "I4/m", "cell": {"a": 7.522, "c": 3.06}, "sites": [["Mn", "8h", 0.1376, 0.3156, 0], ["N", "8h", 0.096, 0.7467, 0]]}}, "values": {"formation_energy_eV_per_atom": -0.52, "energy_above_hull_meV_per_atom": 68, "cohesive_energy_eV_per_atom": 4.53, "band_gap_eV": 0.55, "gap_is_direct": false, "least_direct_gap_eV": 0.78, "density_g_per_cm3": 5.06, "volume_Å3_per_atom": 11.31, "magnetic_order": "antiferromagnetic", "kind_of_order_is_decided_in_this_method": true, "net_moment_μB_per_formula_unit": 0.0, "dimensions_of_bonding": 3, "is_polar": false, "nearest_neighbours_Å": {"Mn–N": 1.93}, "neighbours": {"Mn1": "5 N (3 at 1.96, 1 at 2.02 and 1 at 2.12 Å) and 7 Mn at 2.78 to 2.89 Å", "Mn2": "5 N at 1.93 to 2.19 Å and 6 Mn at 2.75 to 2.89 Å [distorted MnN₅ square pyramid]", "N1": "5 Mn at 1.93 to 2.12 Å", "N2": "5 Mn (3 at 1.96, 1 at 2.02 and 1 at 2.19 Å)"}, "lowest_mixture_of_other_formulas": [{"formula": "Mn3N2", "space_group": "I4/mmm", "share_of_atoms": 0.833, "formation_energy_eV_per_atom": -0.585, "structure_is_from": "the Materials Project"}, {"formula": "N2", "space_group": "Pa-3", "share_of_atoms": 0.167, "formation_energy_eV_per_atom": -0.016, "structure_is_from": "the Materials Project"}], "energy_above_that_mixture_meV_per_atom": -30}, "notes_on_the_results": {"notes": ["The crystal's relaxation began in space group I4/m with 8 atoms in the primitive cell, and didn't keep that symmetry.", "Through its 5 N, each Mn shares edges with 7 Mn, and corners with 6 Mn (Mn–N–Mn 107 to 174°).", "The crystal lies 68 meV per atom above another structure of this formula, one from the Materials Project in space group Fm-3m. That structure has a formation energy of −0.587 eV per atom and 9.2 Å³ per atom, and is listed with 2 atoms in its primitive cell. On its own mesh of k-points, that structure's gap is zero in r²SCAN (a full calculation may find another magnetic order, and a gap that differs by about 1 eV). The Materials Project or the COD lists a sample in that space group.", "Without a U, the gap in r²SCAN of a compound with moments on an open d shell can be several times too narrow."]}, "run_times": {"relaxation_and_ground_state": ["The learned potential PET-OMat, first guess at the structure, which DFT may not use (8 atoms): 10 s on 4 vCPUs (AMD EPYC).", "r²SCAN single point, 7 runs (8 atoms): from 8 s (648 k-points, light settings) to 16 s (648 k-points, spin-polarised, light settings) on 4 vCPUs (AMD EPYC), summing to 88 s.", "r²SCAN single point, 32 runs (spin-polarised): from 5 s to 18 s (both of those: 16 atoms, 324 k-points, light settings) on 16 vCPUs (AMD EPYC), summing to 5.1 min.", "r²SCAN relaxation, 15 runs: from 7 s (8 atoms, 648 k-points, 8 steps) to 84 s (16 atoms, 240 k-points, spin-polarised, 28 steps) on 16 vCPUs (AMD EPYC), summing to 7.0 min.", "r²SCAN single point with band energies, 3 runs (16 atoms, 240 k-points, spin-polarised): from 15 s (bands at 30 k-points) to 39 s (bands at 372 k-points) on 16 vCPUs (AMD EPYC), summing to 73 s.", "Together these used 3.7 vCPU-hours."]}}